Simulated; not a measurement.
{"formula": "FeBO3", "space_group": "R-3c", "property": "relaxed structure and ground state", "method": {"name": "r²SCAN0", "program": "dft", "in_general": "The crystal is relaxed with density functional theory in a plane-wave PAW code, using r²SCAN0, a hybrid of r²SCAN with a quarter of exact exchange, with spin. DFT starts from a learned potential's guess (PET-MAD or PET-OMat) where that lies near the starting structure, and from the starting structure too where the guess goes far. A few collinear magnetic orders are tried wherever a moment survives, and the relaxation keeps the starting symmetry unless such an order lowers it. All this is at 0 K, for perfectly ordered crystals, without zero-point energy, spin–orbit coupling, a Hubbard U or long-range dispersion forces. Here r²SCAN relaxes each crystal first and searches its magnetic orders. r²SCAN0 then relaxes it again on a coarser k-mesh, and its energy is corrected to the usual mesh by the change that r²SCAN shows between the two. In HSE06, where we tested it, that leaves an error of about 2 meV per atom in an insulator, and up to 20 in a metal. Where both functionals give a crystal no moments and a gap of over 0.15 eV, and r²SCAN shows that the coarser mesh displaces its structure, that is corrected in the same way."}, "values": {"volume_Å3_per_atom": 8.81, "density_g_per_cm3": 4.32, "formation_energy_eV_per_atom": -2.365, "band_gap_eV": 5.19, "least_direct_gap_eV": 5.19, "magnetic_order": "antiferromagnetic", "net_spin_moment_μB_per_formula_unit": 0.0, "largest_atomic_spin_moment_μB": 4.17}, "structure": {"cell": {"a": 4.599, "c": 14.431}, "sites": [["Fe", "6b", 0, 0, 0], ["B", "6a", 0, 0, 0.25], ["O", "18e", 0.2977, 0, 0.25]], "relaxed_in": "r²SCAN0", "starting_structure": "a measured one from the Crystallography Open Database", "before_relaxation": {"space_group": "R-3c", "cell": {"a": 4.626, "c": 14.493}, "sites": [["Fe", "6b", 0, 0, 0], ["B", "6a", 0, 0, 0.25], ["O", "18e", 0.2981, 0, 0.25]]}}, "measured": ["Measured at an unlisted temperature: a = 4.626 Å and c = 14.493 Å (Diehl, Solid State Communications, 1975; COD 1511131). The relaxed volume is 1.6% smaller. In the measured cell, the relaxed fractional coordinates put every atom within 0.01 Å of its measured place."], "notes_on_the_results": {"notes": ["Relaxed FeBO₃: space group R-3c, 10 atoms in the primitive cell, 8.81 Å³ per atom, 4.32 g/cm³", "Neighbours: Fe has 6 O at 2.02 Å [FeO₆ octahedron]. B has 3 O at 1.37 Å. O has 1 B at 1.37 Å and 2 Fe at 2.02 Å. The shortest Fe–Fe distance is 3.58 Å.", "Formation energy: −2.365 eV per atom, from ferromagnetic bcc Fe (space group Im-3m), α-rhombohedral B (space group R-3m) and O₂ molecules.", "Magnetism: antiferromagnetic, with no net moment. Spins are opposed in all of the Fe–Fe pairs at 3.58 Å and in none at 4.60 Å. The spins form alternating (001) layers, 2.4 Å apart. The moments within atomic spheres, whose radii are about 0.4 of each atom's shortest bond and so grow with it, are Fe ±4.17 μB. r²SCAN searched the magnetic orders from seven collinear starts, and its best with opposed spins was then relaxed in r²SCAN0, as were parallel spins. In r²SCAN0 it lies 79 meV per Fe below them. In r²SCAN itself, the best order with opposed spins lies 165 meV per Fe below parallel spins.", "r²SCAN had relaxed the crystal to 8.94 Å³ per atom.", "Band gap (r²SCAN0): 5.19 eV, direct, at the zone-boundary point k = (0.5, 0, 0.5). On this structure r²SCAN's gap is 1.76 eV, and direct. Here k is in the reciprocal axes of the conventional cell."]}, "run_times": {"this_calculation": ["r²SCAN single point, 13 runs: from 3 s (10 atoms, 162 k-points, light settings) to 36 s (10 atoms, 448 k-points, spin-polarised) on 4 vCPUs, summing to 2.0 min.", "r²SCAN single point, 3 runs (20 atoms, 100 k-points, spin-polarised, light settings): 4 to 5 s each on 16 vCPUs (AMD EPYC), summing to 13 s.", "r²SCAN relaxation (10 atoms, 200 k-points, spin-polarised, 7 steps): 9 s on 16 vCPUs (AMD EPYC).", "r²SCAN relaxation (10 atoms, 100 k-points, spin-polarised, 6 steps): 9 s on 4 vCPUs (Intel Xeon).", "r²SCAN0 single point, 2 runs (10 atoms, 4×4×4 k-mesh, spin-polarised): 11 to 14 s each on 16 vCPUs (AMD EPYC).", "PBEsol+U single point, 2 runs (10 atoms, 25 k-points, spin-polarised): 3 to 4 s each on 4 vCPUs (Intel Xeon).", "r²SCAN0 single point, 2 runs (10 atoms, 4×4×4 k-mesh, spin-polarised): 18 to 28 s each on 16 vCPUs (AMD EPYC).", "r²SCAN0 relaxation, 2 runs (10 atoms, 4×4×4 k-mesh, spin-polarised, 6 steps): 33 to 44 s each on 16 vCPUs (AMD EPYC).", "r²SCAN single point with band energies, 3 runs (10 atoms, 448 k-points, spin-polarised): from 6 s (bands at 139 k-points) to 9 s (bands at 19 k-points) on 16 vCPUs, summing to 21 s.", "r²SCAN0 single point with band energies (10 atoms, 108 k-points, bands at 3 k-points, spin-polarised): 27 s on 16 vCPUs (Intel Xeon).", "Together these used 67 vCPU-minutes."]}}